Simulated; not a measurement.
{"formula": "LaAuAl", "space_group": "P-6m2", "property": "plasma frequency and Fermi velocity", "method": {"name": "r²SCAN", "program": "The DFT code and BoltzTraP2 26.3.1", "known_error": "In our tests on 28 metals, its plasma frequencies missed the measured ones by 13% in the median and were mostly too high, most of all in the magnets Fe and FeSn, at 1.7 and 2.6 times the measured."}, "notes": ["BoltzTraP2 interpolated the bands from 720 irreducible k-points. The sums over the Fermi surface are at 300 K, without spin–orbit coupling. The plasma frequency is Drude's, unscreened. All electrons are taken to have one mean free path λ, which isn't calculated. Correlations that make electrons heavier are left out."], "caution": "The crystal's structure or ground state is in some doubt; see the notes after the results.", "structure": {"cell": {"a": 4.64, "c": 7.763}, "sites": [["La", "1a", 0, 0, 0], ["La", "1b", 0, 0, 0.5], ["Au", "2h", "1/3", "2/3", 0.2449], ["Al", "2i", "2/3", "1/3", 0.2758]], "relaxed_in": "r²SCAN", "starting_structure": "a calculated one from the Alexandria database"}, "values": {"plasma_frequency_eV": 2.9, "rms_fermi_velocity_1e5_m_per_s": 3.73, "resistivity_times_mean_free_path_1e-16_ohm_m2": 25.5, "lowest_plasma_frequency_eV": 2.74, "highest_plasma_frequency_eV": 2.98, "resistivity_times_mean_free_path_along_best_axis_1e-16_ohm_m2": 22.1, "resistivity_times_mean_free_path_along_worst_axis_1e-16_ohm_m2": 27.6}, "ground_state": {"method": "r²SCAN", "program": "dft", "energy_above_hull_meV_per_atom": 31, "magnetic_order": "none"}, "notes_on_the_results": {"notes": ["The plasma frequency is 2.98 eV in the ab plane and 2.74 along c, with a root mean square of 2.90. On their own k-mesh, these sums have 0.56 states per eV and atom at the Fermi level.", "The resistivity times λ is 27.6 × 10⁻¹⁶ Ω m² in the ab plane and 22.1 along c, with a harmonic mean of 25.5.", "The remaining notes are on the crystal's structure and ground state.", "The crystal lies 31 meV per atom above another structure of this formula, one from OQMD in space group Imm2.", "Another structure of this formula, one from the Materials Project in space group Pnma, lies 9 meV per atom below the crystal."]}, "run_times": {"this_property": ["r²SCAN single point with band energies, 2 runs (6 atoms, 405 k-points): 21 s (bands at 56 k-points) and 30 s (bands at 120 k-points) on 4 vCPUs (Intel Xeon).", "r²SCAN single point with band energies, 5 runs (6 atoms, 405 k-points): from 5 s (bands at 308 k-points) to 17 s (bands at 320 k-points) on 16 vCPUs, summing to 63 s.", "BoltzTraP2, band interpolation and Boltzmann transport, 4 runs (6 atoms, 6 bands): from 4 s (56 irreducible k-points) to 11 s (720 irreducible k-points) on 4 vCPUs (Intel Xeon), summing to 26 s.", "Together these used 22 vCPU-minutes."]}}